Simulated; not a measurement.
{"film": "amorphous SiO₂", "gas": "NO", "method": "Plane-wave PAW DFT in VASP 6.6.1, at Γ, in fixed periodic cells with one neutral molecule or atom of the gas. The learned potential PET-MAD-S 1.6, with D3, proposed the sites and paths, and chose the optimiser's steps. It knows no spin, so it was shown N₂ in place of NO. The search can therefore miss places where NO takes an electron from the film or reacts with it. Any structure here was then relaxed on r²SCAN+rVV10's own forces, with a cutoff of 400 eV and VASP's standard PAW datasets for most non-metals. Those settings also gave the vibrations, and leave multiple bonds such as N₂'s about 1% too long. Energies are single points at those structures, with more accurate datasets and a cutoff of 600 eV, in r²SCAN+rVV10, rev-vdW-DF2, PBE0-D3(BJ) and r²SCAN. The last lacks long-range dispersion, and any of them may prefer another site or path than the first's. NO is held in its doublet, and DFT tried it both ways round at each proposed place. Energies have no zero-point or thermal term, unless they say so.", "cells": "The film is modelled by 6 periodic cells, with no surface, which were chosen from 12 for a low energy, a wide gap and few dangling bonds. First the learned potential PET-MAD-S 1.6 quenched them from the melt at a median of about 80 K/ps, with springs to keep hot anions from pairing. r²SCAN, in an earlier build of our DFT code, then aged each by keeping whichever of over 100 local disturbances lowered it, and r²SCAN+rVV10 relaxed it to zero stress. This case tried 5 of them, with their atoms relaxed again in VASP.", "check_against_measurements": "This case has no verdict of its own. r²SCAN+rVV10's medians, with zero-point energy, were compared with measurements by marks that were set beforehand. For He, Ne, H₂, O₂, Ar and N₂ in plain, melt-quenched amorphous SiO₂ they're 0.07 eV from silica glass's heats of solution on average, and five bind too strongly. That passes the mark of 0.1 eV, but is 64% of their mean size, so it shows little more than that they're small. SiO₂ of ordinary density that was built by bond switching does the same.", "known_errors": "These are in r²SCAN+rVV10, with percentages of the values' mean size. A case's cells scatter by 0.12 eV (33%) on average, as a standard deviation, so a median of five is itself rough. In cells of 22 films, nearly all of light elements, eight k-points, relaxing at the final settings, or single points in a second code (our DFT code) each moved the value by at most 0.006 eV (under 2%) on average, as did eight copies of the cell with one molecule, in the learned potential. A harder search from another seed found a site more than 0.05 eV lower in 1 of 30 cells, by 0.38 eV (57% of that one).", "film_alone": {"atoms_in_a_cell": {"O": 72, "Si": 36}, "density_g_per_cm3": 2.27, "median_gap_at_Γ_eV": {"r²SCAN+rVV10": 6.23, "rev-vdW-DF2": 5.43, "PBE0-D3(BJ)": 8.24, "r²SCAN": 6.36}}, "definitions": "A cell's energy of solution is that of moving one molecule or atom from the vacuum to the lowest site found in that cell, and is negative where it binds. The gas has to stay whole, with no new covalent bond, though it may bind to a metal's ion, and H₂O, NH₃, HF and H₂ to any cation. The potential relaxed it from dozens of starts in each cell, and r²SCAN+rVV10 from the lowest few of those. A real film also has rare sites that cells so small lack, which could hold the first of a gas more tightly. The gas's vibrations are harmonic, with the film held. One whose force constant is negative or under 0.05 eV/Å² is listed as soft, and is raised to that wherever it's used. The film's strain energy is that of its atoms as they stand, with the gas taken away, minus the relaxed film's. Two of the film's atoms count as bonded up to 0.33 Å beyond their covalent radii's sum, but not a metal to a metal, Si or Ge, nor two cations that only share an edge. A bond is listed as broken or made only if their distance also changes by more than 0.5 Å.", "cells_with_a_value": 5, "free_gas_in_r²SCAN+rVV10": {"bonds_Å": [1.165], "wavenumbers_per_cm": [1990]}, "median_energy_of_solution_eV": {"r²SCAN+rVV10": -0.35, "rev-vdW-DF2": -0.29, "PBE0-D3(BJ)": -0.26, "r²SCAN": -0.12}, "methods_with_dispersion_agree": {"on_the_sign": true, "spread_eV": 0.09, "as_a_percent_of_r²SCAN+rVV10's": 26}, "r²SCAN+rVV10's_median_with_the_gas's_zero-point_energy_eV": -0.32, "by_cell": {"cell 1": {"energy_above_the_free_gas_eV": {"r²SCAN+rVV10": -0.35, "rev-vdW-DF2": -0.28, "PBE0-D3(BJ)": -0.26, "r²SCAN": -0.12}, "r²SCAN+rVV10": {"zero-point_energy_above_the_free_gas's_eV": 0.03, "gas's_wavenumbers_per_cm": [50, 80, 110, 110, 170, 1990], "gas's_bonds_Å": [1.165], "nearest_contacts_Å": "N···O 2.77, N···O 2.94, O···O 2.98, O···O 3.06, O···O 3.21, O···O 3.21", "gas's_Bader_charge": -0.02, "gas's_share_of_its_free_spin": 0.99, "from_its_centre_to_the_untouched_film's_nearest_atom_Å": 2.96, "film's_largest_move_Å": "O 0.04", "film's_strain_energy_eV": 0.0, "film's_bonds_changed": "none", "gas's_atoms_from_its_centre_Å": "N 0.09 0.00 -0.61; O -0.08 0.00 0.54", "film's_atoms_within_4_Å_of_that_centre": "O -2.31 -0.86 -1.69; O 2.83 0.24 1.12; O 2.27 -2.18 0.37; O 2.71 1.11 -1.38; O -2.60 -2.12 0.64; O -2.27 1.02 2.42; O -0.62 3.00 1.74; O -2.45 1.77 -1.87; O 0.97 2.98 -1.86; Si -2.41 0.39 -2.72; O 1.06 -2.94 -1.95; Si -1.07 1.97 2.94; Si 3.16 -1.32 1.41; O 0.26 1.23 3.49; Si 3.53 1.17 0.01; Si -3.19 -1.92 -0.85; O -1.12 0.36 -3.68; Si 2.08 2.05 -2.54; Si 2.35 -3.08 -0.97"}}, "cell 2": {"energy_above_the_free_gas_eV": {"r²SCAN+rVV10": -0.34, "rev-vdW-DF2": -0.31, "PBE0-D3(BJ)": -0.29, "r²SCAN": -0.13}, "r²SCAN+rVV10": {"zero-point_energy_above_the_free_gas's_eV": 0.02, "gas's_wavenumbers_per_cm": ["soft", 50, 50, 80, 120, 1980], "gas's_bonds_Å": [1.166], "nearest_contacts_Å": "N···O 2.97, N···O 3.03, N···O 3.20, N···O 3.30, O···O 3.44, N···O 3.46", "gas's_Bader_charge": -0.01, "gas's_share_of_its_free_spin": 0.99, "from_its_centre_to_the_untouched_film's_nearest_atom_Å": 3.19, "film's_largest_move_Å": "O 0.03", "film's_strain_energy_eV": 0.0, "film's_bonds_changed": "none", "gas's_atoms_from_its_centre_Å": "N -0.50 -0.18 -0.32; O 0.44 0.16 0.28", "film's_atoms_within_4_Å_of_that_centre": "O -2.46 2.03 0.00; O -0.33 -2.72 -1.96; O 1.34 -0.78 -3.00; O -1.58 -1.92 2.48; O -0.35 3.51 0.15; O 0.33 -3.43 1.30; Si -1.75 3.22 0.85; O -2.84 -2.03 -1.47; Si 0.28 -1.97 -3.28; O -1.82 0.40 3.39; O -1.42 2.76 2.36; Si -0.26 -2.84 2.70"}}, "cell 3": {"energy_above_the_free_gas_eV": {"r²SCAN+rVV10": -0.37, "rev-vdW-DF2": -0.34, "PBE0-D3(BJ)": -0.33, "r²SCAN": -0.16}, "r²SCAN+rVV10": {"zero-point_energy_above_the_free_gas's_eV": 0.02, "gas's_wavenumbers_per_cm": [30, 50, 60, 90, 110, 1980], "gas's_bonds_Å": [1.166], "nearest_contacts_Å": "N···O 2.99, N···O 3.28, O···O 3.30, O···O 3.35, N···O 3.41, O···O 3.49", "gas's_Bader_charge": -0.01, "gas's_share_of_its_free_spin": 0.99, "from_its_centre_to_the_untouched_film's_nearest_atom_Å": 3.14, "film's_largest_move_Å": "O 0.04", "film's_strain_energy_eV": 0.0, "film's_bonds_changed": "none", "gas's_atoms_from_its_centre_Å": "N -0.05 0.59 0.18; O 0.04 -0.52 -0.16", "film's_atoms_within_4_Å_of_that_centre": "O 2.41 1.66 -1.16; O -1.30 0.67 -2.92; O -1.93 -0.53 2.62; O 1.16 -0.86 2.98; O -3.41 0.52 0.76; O 3.59 -0.61 -0.79; O 2.73 -2.13 1.38; Si -3.28 -0.74 1.76; O 0.55 2.48 -2.85; Si 1.69 -2.33 2.60; O -2.26 -1.89 -2.55; O 0.51 -3.28 2.06; O -3.21 -2.11 0.94; Si -1.66 -0.78 -3.54; Si 1.84 2.91 -2.02"}}, "cell 4": {"energy_above_the_free_gas_eV": {"r²SCAN+rVV10": -0.31, "rev-vdW-DF2": -0.26, "PBE0-D3(BJ)": -0.23, "r²SCAN": -0.09}, "r²SCAN+rVV10": {"zero-point_energy_above_the_free_gas's_eV": 0.03, "gas's_wavenumbers_per_cm": [40, 60, 90, 100, 120, 1980], "gas's_bonds_Å": [1.166], "nearest_contacts_Å": "N···O 2.87, O···O 2.93, N···O 3.06, O···O 3.24, N···O 3.30, N···O 3.33", "gas's_Bader_charge": -0.01, "gas's_share_of_its_free_spin": 0.99, "from_its_centre_to_the_untouched_film's_nearest_atom_Å": 2.97, "film's_largest_move_Å": "O 0.14", "film's_strain_energy_eV": 0.01, "film's_bonds_changed": "none", "gas's_atoms_from_its_centre_Å": "N 0.05 0.49 -0.38; O -0.05 -0.43 0.33", "film's_atoms_within_4_Å_of_that_centre": "O -2.66 1.36 -0.08; O 2.63 -0.56 -1.65; O 2.08 -2.42 0.04; O -1.60 1.85 2.21; O 2.00 1.36 2.29; O -2.75 -0.45 -1.92; Si 3.17 -1.29 -0.32; O 3.46 -0.18 0.82; Si -3.23 1.04 -1.53; O -0.96 -1.95 3.04; Si -2.77 2.31 1.21; O -1.74 -3.32 0.73; O 1.56 2.75 -2.24"}}, "cell 5": {"energy_above_the_free_gas_eV": {"r²SCAN+rVV10": -0.36, "rev-vdW-DF2": -0.29, "PBE0-D3(BJ)": -0.26, "r²SCAN": -0.12}, "r²SCAN+rVV10": {"zero-point_energy_above_the_free_gas's_eV": 0.03, "gas's_wavenumbers_per_cm": [50, 60, 90, 110, 160, 1970], "gas's_bonds_Å": [1.167], "nearest_contacts_Å": "N···O 2.86, N···O 2.89, O···O 3.04, O···O 3.08, O···O 3.11, O···O 3.24", "gas's_Bader_charge": -0.02, "gas's_share_of_its_free_spin": 0.97, "from_its_centre_to_the_untouched_film's_nearest_atom_Å": 3.02, "film's_largest_move_Å": "O 0.04", "film's_strain_energy_eV": 0.01, "film's_bonds_changed": "none", "gas's_atoms_from_its_centre_Å": "N -0.31 -0.54 0.00; O 0.27 0.47 0.00", "film's_atoms_within_4_Å_of_that_centre": "O 0.67 -0.25 2.96; O -1.75 -0.78 2.49; O -0.06 1.11 -2.95; O 0.87 -2.69 -1.49; O 3.27 0.11 -0.73; O -2.53 1.13 -1.93; O 2.98 -0.24 1.88; Si 2.02 0.64 2.83; O -1.23 3.24 -1.09; O 1.94 2.16 2.20; Si -0.52 -1.25 3.44; Si 3.59 -0.85 0.53; Si -2.63 2.45 -1.02; O -3.05 2.15 0.52; O 3.00 -2.29 0.12; O 2.26 2.01 -2.30; Si -1.63 1.06 -3.29; Si 3.41 1.62 -1.27; Si 2.04 -3.38 -0.56"}}}, "run_times": ["r²SCAN+rVV10 relaxation and vibrations of the free gas, in VASP (2 atoms): 623 s on 16 vCPUs (Intel Xeon).", "single points in r²SCAN+rVV10, then rev-vdW-DF2, then r²SCAN, then PBE0-D3(BJ), in VASP, 16 runs (2 to 110 atoms): 379 to 5,795 s each on 16 vCPUs (AMD EPYC, Intel Xeon).", "r²SCAN+rVV10 relaxation of the film alone, in VASP, 7 runs (108 atoms): 171 to 3,027 s each on 16 vCPUs (AMD EPYC, Intel Xeon).", "the search for sites and paths with the learned potential PET-MAD-S 1.6, 5 runs (110 atoms): 2,015 to 5,058 s each on 16 vCPUs (AMD EPYC).", "r²SCAN+rVV10 relaxation of the gas at a site, in VASP, 34 runs (110 atoms): 324 to 3,795 s each on 16 vCPUs (AMD EPYC, Intel Xeon).", "r²SCAN+rVV10 search for the saddle at a top, in VASP, 26 runs (110 atoms): 787 to 5,458 s each on 16 vCPUs (AMD EPYC, Intel Xeon).", "r²SCAN+rVV10 relaxations from both sides of the highest top, in VASP, 7 runs (110 atoms): 1,550 to 9,235 s each on 16 vCPUs (AMD EPYC).", "single points in r²SCAN+rVV10, in VASP, 10 runs (108 atoms): 198 to 509 s each on 16 vCPUs (AMD EPYC, Intel Xeon).", "r²SCAN+rVV10 vibrations of the gas in the held film, in VASP, 10 runs (110 atoms): 1,715 to 3,465 s each on 16 vCPUs (AMD EPYC, Intel Xeon)."]}